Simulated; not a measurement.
{"material": "GaN with Ca on 12.5% of the cation sites and compensating vacancies on 4.17% of the N sites, stress-free", "series": ["Wurtzites with 6 Ca on cation sites and 2 anion vacancies, in a cell of 48 formula units, stress-free: the host changes", "GaN with 6 X on cation sites and 2 anion vacancies, in a cell of 48 formula units, stress-free: the element X changes", "GaN with 3n Ca on cation sites and n anion vacancies, in a cell of 48 formula units, stress-free: the number n changes"], "method": "Plane-wave PAW DFT in our DFT code, with static nuclei, in a neutral periodic cell of 48 formula units, Ga42Ca6N46. Structures were searched with the learned potential PET-MAD, which also proposed the steps, and relaxed on r²SCAN+rVV10's forces at the k-point (¼, ¼, ¼). Values in r²SCAN, PBEsol and LDA are each relaxed again in that functional, on its own lattice, and HSE06's are single points on the r²SCAN+rVV10 structures. Energies, gaps and charges are taken on four k-points that include Γ, after a search for lower electronic states, which also tries spin in the main method, and in the others if the gap is narrow. A gap is between the last filled and the first empty level there, a defect's included. The smooth cutoff is centred at 570 eV, or 510 eV in HSE06. The cell's size and c/a are free, and it keeps its hexagonal or cubic shape. The cations are in one fixed quasi-random arrangement. Coordinations are Hoppe's effective ones, with their weighted bond lengths. PET-MAD tried each compensating vacancy or guest anion on each site in turn, separately in each stress-free phase. The layered structure is the wurtzite's own cell, relaxed with each column's mean buckling held at zero, so it needn't be a minimum. Rock salt and zinc blende have a quasi-random arrangement of their own. Two cells' levels are lined up by the mean electrostatic potential at their N atoms. There is no vibrational, surface or interface energy.", "known_errors": ["The checks against measurements give mean differences, for r²SCAN+rVV10 unless another method is named. Our marks were set beforehand. A value's is in brackets, and changes between compositions or stresses have to be within 50% of their size, with 80% going the right way.", "The lattice constant a, against AlScN and GaScN films: 0.8% off on 13 values (mark 1%); the changes are 31% off; 9 of 9 go the right way. This met our marks.", "The ratio c/a, against AlScN, AlBN, GaScN and ZnMgO films: 0.9% off on 20 values (mark 1.5%); the changes are 33% off; 12 of 12 go the right way. This met our marks.", "The HSE06 gap, against AlScN, AlBN, AlYN and ZnMgO films: 12% off on 13 values (mark 10%); the changes are 39% off; 7 of 8 go the right way. This missed our marks.", "The dopant's share past which rock salt is lower than wurtzite, against where it first appears in films: 33% off on 4 values (mark 25%). This missed our marks. It's 49% against 35 to 40% in AlScN, 37% against 58% in ZnMgO, and 19% against 30% in AlCrN.", "Other dopants weren't checked, nor the effects of vacancies or strain.", "VASP's r²SCAN+rVV10 differs by 1% on 7 energies (of 339 meV per formula unit on average).", "In undoped crystals, on 33 energies (of 350 meV per formula unit on average), the differences from the RPA are 3% for r²SCAN+rVV10, 5% for r²SCAN, 9% for PBEsol, 6% for LDA and 4% for HSE06.", "A doped cell's stress-free phases are searched twice, the second time harder. So a lower form may remain.", "Another quasi-random arrangement of the dopants changed 36 energies between phases by 5% on average, and 27 meV per formula unit at most."], "doubts": ["Some of these results are doubtful; see the notes after them."], "energy_over_the_wurtzite_phase_meV_per_formula_unit": {"layered hexagonal (held flat)": {"r²SCAN+rVV10": 339.4, "r²SCAN": 346.4, "PBEsol": 319.7, "LDA": 329.4, "HSE06": 344.6, "methods_agree_on_the_sign": "yes"}, "rock salt": {"r²SCAN+rVV10": 541.8, "PBEsol": 511.7, "LDA": 522.1, "HSE06": 585.9, "methods_agree_on_the_sign": "yes among these, but there is no value in r²SCAN"}, "zinc blende": {"r²SCAN+rVV10": 40.1, "r²SCAN": 38.7, "PBEsol": 37.0, "LDA": 38.1, "HSE06": 43.1, "methods_agree_on_the_sign": "yes"}}, "lowest_of_these": {"r²SCAN+rVV10": "wurtzite", "r²SCAN": "wurtzite", "PBEsol": "wurtzite", "LDA": "wurtzite", "HSE06": "wurtzite"}, "changes": {"from": "GaN, stress-free", "the layered hexagonal (held flat) phase's energy over the wurtzite phase's, in meV per formula unit": {"r²SCAN+rVV10": -150.8, "r²SCAN": -149.0, "PBEsol": -148.4, "LDA": -157.6, "HSE06": -145.1, "methods_agree_on_the_sign": "yes"}, "the rock salt phase's energy over the wurtzite phase's, in meV per formula unit": {"r²SCAN+rVV10": -349.5, "PBEsol": -348.8, "LDA": -358.5, "HSE06": -369.2, "methods_agree_on_the_sign": "yes among these, but there is no value in r²SCAN"}, "the zinc blende phase's energy over the wurtzite phase's, in meV per formula unit": {"r²SCAN+rVV10": 26.4, "r²SCAN": 24.7, "PBEsol": 25.4, "LDA": 27.3, "HSE06": 24.2, "methods_agree_on_the_sign": "yes"}, "the wurtzite phase's gap, in eV": {"r²SCAN+rVV10": -1.79, "r²SCAN": -1.92, "PBEsol": -1.68, "LDA": -1.94, "HSE06": -2.0, "methods_agree_on_the_sign": "yes"}, "the wurtzite phase's last filled and first empty levels, in eV": {"HSE06": [0.08, -1.92]}}, "phases": {"wurtzite": {"search": "PET-MAD relaxed 187 starts, of which 179 kept this phase, and r²SCAN+rVV10 refined 14.", "r²SCAN+rVV10": {"a_A": 3.245, "c_A": 5.201, "c_over_a": 1.603, "mean_u": 0.389, "least_and_most_buckling_of_a_column_A": [0.08, 0.73], "volume_per_cation_site_A3": 23.72, "by_element": {"Ga": {"coordination": 3.9, "bond_A": 1.949, "bader_charge_e": 1.63}, "Ca": {"coordination": 3.3, "bond_A": 2.27, "bader_charge_e": 1.43}, "N": {"coordination": 3.8, "bond_A": 1.96, "bader_charge_e": -1.68}}}, "r²SCAN": {"a_A": 3.259, "c_A": 5.221}, "PBEsol": {"a_A": 3.256, "c_A": 5.218}, "LDA": {"a_A": 3.223, "c_A": 5.167}, "gap_eV": {"r²SCAN+rVV10": 0.58, "r²SCAN": 0.44, "PBEsol": 0.21, "LDA": 0.19, "HSE06": 1.26}, "lowest_sites_found": [{"what": "anion vacancy", "bonded_sites": ["Ca", "Ca", "Ca", "Ga"], "nearest_dopant_A": 2.0, "nearest_vacancy_A": 6.1}, {"what": "anion vacancy", "bonded_sites": ["Ca", "Ca", "Ga", "Ga"], "nearest_dopant_A": 2.0, "nearest_vacancy_A": 6.1}]}, "layered hexagonal (held flat)": {"r²SCAN+rVV10": {"a_A": 3.381, "c_A": 4.676, "c_over_a": 1.383, "mean_u": 0.5, "least_and_most_buckling_of_a_column_A": [0.0, 0.0], "volume_per_cation_site_A3": 23.15, "by_element": {"Ga": {"coordination": 3.7, "bond_A": 1.961, "bader_charge_e": 1.66}, "Ca": {"coordination": 3.6, "bond_A": 2.241, "bader_charge_e": 1.4}, "N": {"coordination": 3.6, "bond_A": 1.972, "bader_charge_e": -1.7}}}, "r²SCAN": {"a_A": 3.383, "c_A": 4.714}, "PBEsol": {"a_A": 3.39, "c_A": 4.675}, "LDA": {"a_A": 3.358, "c_A": 4.624}, "gap_eV": {"r²SCAN+rVV10": 0.48, "r²SCAN": 0.5, "PBEsol": 0.18, "LDA": 0.24, "HSE06": 1.08}, "last_filled_and_first_empty_levels'_shifts_from_the_wurtzite_phase_eV": {"HSE06": [0.39, 0.22]}}, "rock salt": {"search": "PET-MAD relaxed 399 starts, of which 48 kept this phase, and r²SCAN+rVV10 refined 10.", "r²SCAN+rVV10": {"a_A": 4.412, "volume_per_cation_site_A3": 21.47, "by_element": {"Ga": {"coordination": 4.3, "bond_A": 2.02, "bader_charge_e": 1.64}, "Ca": {"coordination": 5.8, "bond_A": 2.417, "bader_charge_e": 1.47}, "N": {"coordination": 4.2, "bond_A": 2.033, "bader_charge_e": -1.69}}}, "PBEsol": {"a_A": 4.417}, "LDA": {"a_A": 4.371}, "gap_eV": {"r²SCAN+rVV10": 1.41, "PBEsol": 0.99, "LDA": 1.19, "HSE06": 2.18}, "last_filled_and_first_empty_levels'_shifts_from_the_wurtzite_phase_eV": {"HSE06": [0.09, 1.01]}, "lowest_sites_found": [{"what": "anion vacancy", "bonded_sites": ["Ga", "Ga", "Ga", "Ga", "Ga", "Ga"], "nearest_dopant_A": 3.8, "nearest_vacancy_A": 5.4}, {"what": "anion vacancy", "bonded_sites": ["Ga", "Ga", "Ga", "Ga", "Ga", "Ga"], "nearest_dopant_A": 3.8, "nearest_vacancy_A": 5.4}]}, "zinc blende": {"search": "PET-MAD relaxed 171 starts, of which 171 kept this phase, and r²SCAN+rVV10 refined 15.", "r²SCAN+rVV10": {"a_A": 4.576, "volume_per_cation_site_A3": 23.96, "by_element": {"Ga": {"coordination": 3.8, "bond_A": 1.943, "bader_charge_e": 1.61}, "Ca": {"coordination": 3.5, "bond_A": 2.27, "bader_charge_e": 1.44}, "N": {"coordination": 3.7, "bond_A": 1.952, "bader_charge_e": -1.66}}}, "r²SCAN": {"a_A": 4.587}, "PBEsol": {"a_A": 4.583}, "LDA": {"a_A": 4.538}, "gap_eV": {"r²SCAN+rVV10": 0.88, "r²SCAN": 0.9, "PBEsol": 0.6, "LDA": 0.66, "HSE06": 1.64}, "last_filled_and_first_empty_levels'_shifts_from_the_wurtzite_phase_eV": {"HSE06": [0.09, 0.47]}, "lowest_sites_found": [{"what": "anion vacancy", "bonded_sites": ["Ca", "Ga", "Ga", "Ga"], "nearest_dopant_A": 2.0, "nearest_vacancy_A": 3.2}, {"what": "anion vacancy", "bonded_sites": ["Ca", "Ca", "Ga", "Ga"], "nearest_dopant_A": 2.0, "nearest_vacancy_A": 3.2}]}}, "r²SCAN+rVV10_structure_of_the_wurtzite_phase": {"cell_A": [[9.736, 0.0, 0.0], [0.0, 11.242, 0.0], [0.0, 0.0, 10.402]], "fractional_positions": {"Ga": "0.0033 0.0017 0.0031; 0.1720 0.2486 0.0032; 0.9993 0.1635 0.2493; 0.1458 0.4154 0.2495; 0.9998 0.9982 0.5002; 0.1610 0.2559 0.4976; 0.0006 0.1626 0.7548; 0.1313 0.4010 0.7694; 0.9993 0.5083 0.0028; 0.1714 0.7513 0.0034; 0.0033 0.6714 0.2517; 0.1631 0.9174 0.2488; 0.0011 0.5079 0.5093; 0.1585 0.7587 0.5004; 0.0003 0.6782 0.7561; 0.1668 0.9212 0.7554; 0.3365 0.0017 0.0027; 0.5102 0.2378 0.0092; 0.3279 0.1695 0.2512; 0.4873 0.3954 0.2227; 0.5188 0.2509 0.4879; 0.3386 0.1615 0.7482; 0.3320 0.5120 0.0250; 0.4939 0.7545 0.0013; 0.3293 0.6820 0.2636; 0.5039 0.9175 0.2488; 0.5119 0.7575 0.5024; 0.5035 0.9226 0.7540; 0.6723 0.9990 0.0006; 0.8383 0.2494 0.9996; 0.6751 0.1548 0.2506; 0.6745 0.9960 0.5015; 0.8392 0.2430 0.5117; 0.6684 0.1640 0.7484; 0.8334 0.4160 0.7282; 0.6778 0.5051 0.9423; 0.8427 0.7586 0.0050; 0.8382 0.9164 0.2529; 0.6696 0.5062 0.5182; 0.8351 0.7517 0.5026; 0.6706 0.6830 0.7529; 0.8373 0.9207 0.7503", "Ca": "0.3374 0.0104 0.4909; 0.4642 0.4014 0.7857; 0.3473 0.4798 0.4458; 0.3286 0.6598 0.7216; 0.8181 0.4086 0.2840; 0.6612 0.6520 0.2350", "N": "0.0014 0.0018 0.1885; 0.1634 0.2518 0.1875; 0.0014 0.1647 0.4403; 0.1336 0.4114 0.4331; 0.0026 0.0045 0.6902; 0.1712 0.2538 0.6907; 0.0074 0.1686 0.9402; 0.1778 0.4190 0.9451; 0.9981 0.5095 0.1850; 0.1674 0.7518 0.1913; 0.9980 0.6665 0.4409; 0.1483 0.9129 0.4303; 0.0116 0.5107 0.6984; 0.1475 0.7662 0.6856; 0.0036 0.6715 0.9415; 0.1693 0.9185 0.9456; 0.3318 0.0043 0.1949; 0.5035 0.2308 0.1906; 0.3373 0.2105 0.4300; 0.5644 0.4103 0.3942; 0.3335 0.9995 0.7085; 0.5042 0.2389 0.6761; 0.3403 0.1739 0.9389; 0.5162 0.4229 0.0094; 0.3264 0.5000 0.2126; 0.4812 0.7591 0.1853; 0.3346 0.6813 0.4551; 0.5253 0.9116 0.4305; 0.5165 0.7649 0.6895; 0.3349 0.6627 0.9454; 0.5036 0.9204 0.9434; 0.6712 0.9945 0.1866; 0.8337 0.2353 0.1834; 0.6794 0.1613 0.4386; 0.8346 0.4168 0.5059; 0.6722 0.0015 0.6907; 0.8375 0.2446 0.6984; 0.6714 0.1669 0.9369; 0.8443 0.4158 0.9327; 0.8489 0.7584 0.1880; 0.6727 0.6633 0.4561; 0.8373 0.9159 0.4417; 0.6571 0.5076 0.7228; 0.8373 0.7551 0.6932; 0.6714 0.6751 0.9502; 0.8386 0.9212 0.9381"}}, "notes_on_the_results": {"doubts": ["In r²SCAN, the rock salt phase distorted past our own limit of 0.40 Å rms. It ended 0.42 Å rms from that lattice's sites."]}, "run_times": ["one phase's search with PET-MAD, and its r²SCAN+rVV10 relaxations in our DFT code, 6 runs (94 atoms): 453 to 8,377 s each on 8 vCPUs (AMD EPYC, Intel Xeon).", "one route's r²SCAN+rVV10 relaxations and elastic bands in our DFT code, with starts and steps from PET-MAD (94 atoms): 814 s on 8 vCPUs (AMD EPYC).", "r²SCAN+rVV10 single points in our DFT code, with a search for lower electronic states and Bader charges (94 atoms): 4,351 s on 8 vCPUs (Intel Xeon).", "the phases, bands and saddle relaxed again in r²SCAN, in our DFT code, with steps from PET-MAD (94 atoms): 1,266 s on 8 vCPUs (AMD EPYC).", "r²SCAN single points in our DFT code, with a search for lower electronic states (94 atoms): 1,572 s on 8 vCPUs (Intel Xeon).", "the phases, bands and saddle relaxed again in PBEsol, in our DFT code, with steps from PET-MAD (94 atoms): 722 s on 8 vCPUs (AMD EPYC).", "PBEsol single points in our DFT code, with a search for lower electronic states (94 atoms): 587 s on 8 vCPUs (AMD EPYC 9755).", "the phases, bands and saddle relaxed again in LDA, in our DFT code, with steps from PET-MAD (94 atoms): 629 s on 8 vCPUs (AMD EPYC).", "LDA single points in our DFT code, with a search for lower electronic states (94 atoms): 629 s on 8 vCPUs (Intel Xeon).", "HSE06 single points in our DFT code, with a search for lower electronic states (94 atoms): 137 s on one H100."]}